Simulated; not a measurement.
{"formula": "NaSbS2", "space_group": "C2/c", "property": "the gap and the moments in a hybrid functional", "method": {"name": "a hybrid functional, starting from the crystal as relaxed in r²SCAN", "program": "dft", "settings": {"hybrid": "B3LYP"}, "run_in": "B3LYP", "as_run": ["The DFT code calculated the crystal as relaxed in r²SCAN, with no atom moved, in B3LYP, which has 20% exact exchange at every range, with parameters fitted to molecules."], "in_general": "Bands and any moments are made self-consistent in the hybrid from the ground state's magnetic order, with atoms held and without spin–orbit coupling. The less a crystal screens, the more exact exchange it needs. In our tests against 125 nonmagnetic solids' measured gaps, HSE06 was mostly nearer where PBE0 gave under 5 eV, which averaged 0.5 too wide. PBE0 was nearer above. Beyond 6.5 eV both fell short. The DFT code gives the levels and the moments, and our own scripts find the band edges among them.", "caveats": ["It was published in P-1, but has C2/c within 0.1 Å."]}, "notes": ["The DFT code calculated the crystal as relaxed in r²SCAN, with no atom moved, in B3LYP, which has 20% exact exchange at every range, with parameters fitted to molecules."], "structure": {"cell": {"a": 8.285, "b": 8.328, "c": 6.863, "beta": 124.58}, "sites": [["Na", "4e", 0, 0.1343, 0.25], ["Sb", "4e", 0, 0.6015, 0.25], ["S", "8f", 0.2213, 0.4114, 0.2407]], "relaxed_in": "r²SCAN", "starting_structure": "a measured one from the Crystallography Open Database"}, "values": {"band_gap_by_B3LYP_in_eV": 2.03}, "notes_on_the_results": {"notes": ["Band gap (B3LYP): 2.03 eV, indirect, from the zone-boundary point k = (0, 1, 0) to a point near k = (0.95, 0, −0.56). The least direct gap is 2.07 eV, at the zone-boundary point k = (0, 1, 0). r²SCAN's own gap is 1.20 eV, and its least direct gap is 1.25 eV. Here k is in the reciprocal axes of the conventional cell."]}, "run_times": {"this_calculation": ["B3LYP single point with band energies (8 atoms, 100 k-points, bands at 5 k-points): 34 s on 16 vCPUs (AMD EPYC)."]}}